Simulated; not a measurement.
{"formula": "La2FeGe4", "space_group": "Amm2", "property": "magnetic ground state among collinear orders", "method": {"name": "r²SCAN", "program": "dft", "known_error": "On metals of V to Ni other than oxides and halides in our tests, it told rightly whether a magnet has a net moment or is an antiferromagnet in 82 of 96, made strong magnets' net moments 14% too large on average, and gave moments to 13 of 22 that have no magnetic order. Its competing phases and elements may have used any of our builds. Put on one zero, their energies agreed within 0.13 meV per atom in nine of ten, but about one magnetic run in fifty ended in another state."}, "notes": ["The moments are spins alone, and a site's is that within a sphere whose radius is about 0.4 of its atom's shortest bond.", "r²SCAN puts the magnetic metals Cr, Fe and Co too low in energy beside many of their compounds, so one that has been made can seem unstable, most of all where that element is among its competing phases.", "Plain r²SCAN's moments in the antiferromagnetic metals that we tested were about right where the measured ones are large, but 1 to 2 μB too high where those are about 2 μB or less. Plain r²SCAN also gives moments, small or large, to many metals that have no magnetic order."], "caution": "Some of these results are doubtful; see the notes after them.", "values": {"magnetic_order": "antiferromagnetic", "kind_of_order_is_decided_in_this_method": true, "net_moment_μB_per_formula_unit": 0.0, "site_moments_μB": {"Fe": [2.45, -2.45]}, "list_of_orders": [{"order": "spins opposed in none of the Fe–Fe pairs at 4.25 Å, none at 4.40 Å and all at 8.68 Å", "energy_meV_per_magnetic_atom": -1.4}, {"order": "spins opposed in none of the Fe–Fe pairs at 4.25 Å, all at 4.40 Å and half at 8.68 Å", "energy_meV_per_magnetic_atom": -1.2}, {"order": "spins opposed in none of the Fe–Fe pairs at 4.25 Å, half at 4.40 Å and 3/4 at 8.68 Å", "energy_meV_per_magnetic_atom": -0.2}, {"order": "parallel spins", "energy_meV_per_magnetic_atom": 0}, {"order": "spins opposed in all of the Fe–Fe pairs at 4.25 Å, none at 4.40 Å and half at 8.68 Å", "energy_meV_per_magnetic_atom": 9.5}, {"order": "the ground state's order (spins opposed in all of the Fe–Fe pairs at 4.25 Å, none at 4.40 Å and none at 8.68 Å)", "energy_meV_per_magnetic_atom": 10.3}]}, "structure": {"cell": {"a": 4.185, "b": 4.366, "c": 17.134}, "sites": [["La", "2a", 0, 0, 0], ["La", "2b", 0.5, 0, 0.2128], ["Fe", "2a", 0, 0, 0.7965], ["Ge", "2a", 0, 0, 0.3611], ["Ge", "2a", 0, 0, 0.6538], ["Ge", "2b", 0.5, 0, 0.5639], ["Ge", "2b", 0.5, 0, 0.8627]], "relaxed_in": "r²SCAN", "starting_structure": "a guess, made by putting other elements into another crystal's structure, and relaxing or resizing it with learned potentials"}, "ground_state": {"method": "r²SCAN", "program": "dft", "energy_above_hull_meV_per_atom": 40}, "notes_on_the_results": {"notes": ["By their coarse meshes of k-points, the list's energies can be several meV off.", "Spins are opposed in all of the Fe–Fe pairs at 4.18 Å and in none at 4.37 Å. The spins form alternating (100) layers, 4.2 Å apart.", "This is the lowest state found from 11 collinear starts. The list's distances and energies, per Fe, are from rougher runs with fewer k-points, on the structure relaxed from parallel spins. With the two compared states relaxed and with the full k-points, this state lies 41 meV per Fe below parallel spins. The order that is lowest in the list has no final run to set against this one, so the pattern of the opposed spins is in doubt. The list leaves out further states, from +0.7 up.", "This order ends lower than in the list, after a relaxation that strains the crystal by up to 2.0% and shifts atoms by up to 0.09 Å."]}}